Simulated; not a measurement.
{"formula": "K2Zn2Te2S", "space_group": "C2/m", "property": "relaxed structure and formation energy", "method": {"name": "r²SCAN+rVV10", "program": "dft"}, "notes": ["A learned potential took the relaxation's first steps, and DFT finished it. No distortion of lower symmetry was looked for, except any that an order of spins or orbitals brings, so the crystal may be unstable against one.", "The values with spin–orbit coupling rest on a further run, with no atom moved. All the others leave it out.", "The hull is built from a list of measured and predicted phases of these elements, in the same method. Most of those were relaxed by a learned potential and then loosely by DFT, which in a few left the potential's cell as it was.", "The formation energy is relative to bcc K, hcp Zn, trigonal Te and orthorhombic S₈.", "Our list of phases has no other structure of this formula, so none was compared.", "The gap in r²SCAN+rVV10 is typically 20 to 30% too narrow, by our tests.", "With spin–orbit coupling a gap in r²SCAN+rVV10 is usually too narrow, so it needn't be nearer the real one than the gap without."], "structure": {"cell": {"a": 13.648, "b": 4.304, "c": 8.089, "beta": 121.46}, "sites": [["K", "4i", 0.4453, 0, 0.6892], ["Zn", "4i", 0.1846, 0, 0.0706], ["Te", "4i", 0.1908, 0, 0.7358], ["S", "2a", 0, 0, 0]], "relaxed_in": "r²SCAN+rVV10", "before_relaxation": {"source": "a calculated one from the Alexandria database", "space_group": "C2/m", "cell": {"a": 13.981, "b": 4.374, "c": 8.308, "beta": 121.97}, "sites": [["K", "4i", 0.4434, 0, 0.6928], ["Zn", "4i", 0.1836, 0, 0.0698], ["Te", "4i", 0.1914, 0, 0.7414], ["S", "2a", 0, 0, 0]]}}, "values": {"formation_energy_eV_per_atom": -0.974, "energy_above_hull_meV_per_atom": 39, "cohesive_energy_eV_per_atom": 2.87, "band_gap_eV": 1.92, "gap_is_direct": false, "least_direct_gap_eV": 2.16, "density_g_per_cm3": 4.07, "volume_Å3_per_atom": 28.96, "magnetic_order": "none", "formation_energy_with_spin_orbit_eV_per_atom": -0.969, "band_gap_with_spin_orbit_eV": 1.79, "least_direct_gap_with_spin_orbit_eV": 2.08, "dimensions_of_bonding": 3, "is_polar": false, "nearest_neighbours_Å": {"Zn–S": 2.27, "Zn–Te": 2.68, "K–S": 3.09}, "neighbours": {"K": "2 S at 3.09 Å (88° apart), 5 Te (2 at 3.64, 1 at 3.68 and 2 at 3.83 Å) and 4 Zn (2 at 3.78 and 2 at 3.89 Å)", "Zn": "1 S at 2.27 Å and 3 Te (2 at 2.68 and 1 at 2.75 Å) [ZnSTe₃ tetrahedron, angles 104 to 115°]", "Te": "3 Zn (2 at 2.68 and 1 at 2.75 Å) and 5 K (2 at 3.64, 1 at 3.68 and 2 at 3.83 Å)", "S": "2 Zn at 2.27 Å (180° apart) and 4 K at 3.09 Å"}, "shortest_distances_of_other_pairs_Å": {"Zn–Zn": 3.35}, "lowest_mixture_of_other_formulas": [{"formula": "K2ZnTe2", "space_group": "Ibam", "share_of_atoms": 0.714, "formation_energy_eV_per_atom": -1.029, "structure_is_from": "the Materials Project"}, {"formula": "ZnS", "space_group": "F-43m", "share_of_atoms": 0.286, "formation_energy_eV_per_atom": -0.973, "structure_is_from": "the Materials Project"}], "energy_above_that_mixture_meV_per_atom": 39}, "notes_on_the_results": {"notes": ["Through its 3 Te and 1 S, Zn shares edges with 2 Zn, and corners with 3 Zn (Zn–Te/S–Zn 107 to 180°). That count leaves out K.", "No moments survive from a start with parallel spins.", "The band gap is indirect, from Γ to a point near k = (1.13, 0, −0.2). The least direct gap lies at a point near k = (0.78, 0, 0.22). Here k is in the reciprocal axes of the conventional cell."], "on_the_method": {"known_error": "On compounds with a large volume per atom in our tests, it missed measured formation enthalpies by 0.06 eV per atom and volumes by 1.7% on average. Its competing phases and elements may have used any of our builds. Put on one zero, their energies agreed within 0.13 meV per atom in nine of ten, but about one magnetic run in fifty ended in another state."}}, "run_times": {"relaxation_and_ground_state": ["The learned potential PET-MAD, first guess at the structure, which DFT may not use (7 atoms): 12 s on 4 vCPUs (AMD EPYC).", "r²SCAN+rVV10 single point, 3 runs (7 atoms): from 8 s (36 k-points) to 24 s (200 k-points) on 4 vCPUs (Intel Xeon), summing to 46 s.", "r²SCAN+rVV10 relaxation (7 atoms, 48 k-points, 6 steps): 19 s on 4 vCPUs (Intel Xeon).", "r²SCAN+rVV10 single point with band energies (7 atoms, 48 k-points, bands at 105 k-points): 8 s on 16 vCPUs (Intel Xeon).", "r²SCAN+rVV10 single point with band energies, 2 runs (7 atoms, 48 k-points): 10 s (bands at 18 k-points) and 10 s (bands at 11 k-points) on 4 vCPUs (Intel Xeon).", "r²SCAN+rVV10+SOC single point with band energies, 2 runs (7 atoms, 36 k-points): 7 s (bands at 12 k-points) and 9 s (with a search for the band edges over many further k-points) on 16 vCPUs (Intel Xeon).", "Together these used 13 vCPU-minutes."]}}